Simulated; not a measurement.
{"formula": "W7Mo", "space_group": "Im-3m", "property": "a calculation that gave no result", "of": {"calculation": "the Boltzmann equation for a metal", "settings": {"spin-orbit": true, "functional": "PBEsol"}}, "method": {"name": "An attempt at harmonic phonons and their coupling to the electrons by linear response in PBEsol, with spin–orbit coupling, and then at the Boltzmann equation", "program": "dft"}, "structure": {"cell": {"a": 6.336}, "sites": [["W", "6b", 0, 0.5, 0.5], ["W", "8c", 0.25, 0.25, 0.25], ["Mo", "2a", 0, 0, 0]], "relaxed_in": "r²SCAN", "starting_structure": "an ordered model of a disordered alloy, made by putting other elements into a structure from the Materials Project or the Crystallography Open Database and relaxing it with the learned potential PET-OMat"}, "ground_state": {"method": "r²SCAN", "program": "dft", "energy_above_hull_meV_per_atom": 8, "magnetic_order": "none"}, "notes_on_the_results": {"notes": ["It was stopped before it finished.", "The remaining notes are on the crystal's structure and ground state.", "The crystal lies 8 meV per atom above another structure of this formula, one from Alexandria in space group R-3m."]}, "run_times": {"this_calculation": ["PBEsol single point, 2 runs (8 atoms): 5 s (5×5×5 k-mesh) and 7 s (9×9×9 k-mesh) on 4 vCPUs (AMD EPYC).", "PBEsol relaxation (8 atoms, 7×7×7 k-mesh, 4 steps): 6 s on 4 vCPUs (AMD EPYC).", "PBEsol+SOC DFPT electron–phonon coupling with its ground state, Boltzmann resistivity and Eliashberg equations, unfinished (8 atoms, 6×6×6 k-mesh, 3×3×3 q-mesh): 20 h on 60 vCPUs (AMD EPYC).", "Together these used 1200 vCPU-hours."]}}